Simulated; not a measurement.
{"formula": "MgMn5Cr(PO4)6", "space_group": "P1", "property": "band gap", "method": {"name": "HSE06, without phonons or spin–orbit coupling", "program": "dft", "known_error": "In our tests on 44 magnetic insulators of 3d metals, HSE06 missed the measured gap, mostly an edge of absorption, by 0.7 eV on average, and was usually too wide."}, "notes": ["The least direct gap is taken within one spin.", "HSE06's band edges were sought on its k-mesh, at points where the ground state's bands lie at or near their edges, and where its own levels pointed to a narrower gap. So a place that symmetry doesn't fix is usually taken from those bands, and is only rough.", "Excitations within a partly filled d shell can absorb light far below this gap.", "Coordinates of k are in the reciprocal axes of the conventional cell.", "The remaining notes are on the crystal's structure and ground state.", "r²SCAN+U can choose the wrong magnetic order, or give one to a crystal that really has none."], "caution": "The crystal's structure or ground state is in some doubt; see the notes after the results.", "values": {"band_gap_eV": 3.05, "gap_type": "indirect, but nearly direct", "valence_top_at": "near k = (0.11, 0.22, −0.45)", "conduction_bottom_at": "near k = (−0.09, 0.27, 0.29)", "least_direct_gap_eV": 3.07, "least_direct_gap_at": "near k = (0.1, 0.34, −0.58)", "sizes_of_the_largest_moments_within_atomic_spheres_μB": {"Mn": 4.26, "Cr": 2.4}}, "structure": {"cell": {"a": 8.458, "b": 8.223, "c": 8.552, "alpha": 92.51, "beta": 116.14, "gamma": 119.51}, "sites": [["Mg", "1a", 0.0087, 0.0095, 0.017], ["Mn", "1a", 0.1813, 0.4776, 0.2757], ["Mn", "1a", 0.5664, 0.7781, 0.9592], ["Mn", "1a", 0.6131, 0.2894, 0.4896], ["Mn", "1a", 0.8368, 0.0924, 0.5772], ["Mn", "1a", 0.8388, 0.5906, 0.1726], ["Cr", "1a", 0.1809, 0.9841, 0.7724], ["P", "1a", 0.0879, 0.5739, 0.575], ["P", "1a", 0.1222, 0.1045, 0.4013], ["P", "1a", 0.3672, 0.8827, 0.1583], ["P", "1a", 0.4094, 0.3841, 0.0928], ["P", "1a", 0.6876, 0.6807, 0.6811], ["P", "1a", 0.6865, 0.1692, 0.8758], ["O", "1a", 0.0522, 0.0438, 0.5402], ["O", "1a", 0.0909, 0.59, 0.3933], ["O", "1a", 0.0505, 0.7274, 0.6167], ["O", "1a", 0.0617, 0.2491, 0.3416], ["O", "1a", 0.2278, 0.673, 0.1532], ["O", "1a", 0.2806, 0.2482, 0.8944], ["O", "1a", 0.2209, 0.939, 0.0245], ["O", "1a", 0.232, 0.3312, 0.1367], ["O", "1a", 0.2851, 0.5968, 0.7251], ["O", "1a", 0.3592, 0.2004, 0.4866], ["O", "1a", 0.4485, 0.0614, 0.7989], ["O", "1a", 0.5239, 0.9089, 0.1021], ["O", "1a", 0.4989, 0.6556, 0.5169], ["O", "1a", 0.5773, 0.36, 0.2354], ["O", "1a", 0.5102, 0.0245, 0.3605], ["O", "1a", 0.5479, 0.6001, 0.1032], ["O", "1a", 0.6945, 0.6898, 0.8683], ["O", "1a", 0.7382, 0.5328, 0.6561], ["O", "1a", 0.7392, 0.1963, 0.7249], ["O", "1a", 0.7571, 0.0298, 0.9519], ["O", "1a", 0.8213, 0.3635, 0.0329], ["O", "1a", 0.8907, 0.9004, 0.7376], ["O", "1a", 0.8911, 0.3641, 0.5276], ["O", "1a", 0.9935, 0.9188, 0.23]], "relaxed_in": "r²SCAN+U (U = 1.7 eV on Mn and 1 eV on Cr)", "starting_structure": "a calculated one from the Materials Project"}, "ground_state": {"method": "r²SCAN+U", "program": "dft", "energy_above_hull_meV_per_atom": 51, "band_gap_eV": 1.52, "magnetic_order": "ferrimagnetic", "kind_of_order_is_decided_in_this_method": false}, "notes_on_the_results": {"notes": ["Both edges belong to the majority spin.", "The remaining notes are on the crystal's structure and ground state.", "The crystal's relaxation moved far from the starting structure.", "The magnetic order is undecided, since the lowest states are too close to rank with confidence."]}, "run_times": {"this_property": ["HSE06 single point with band energies (37 atoms, 3×3×3 k-mesh, bands at 11 k-points, spin-polarised): 3.7 min on 32 vCPUs (Intel Xeon)."]}}